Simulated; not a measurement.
{"formula": "Sr2Mn3O8", "space_group": "C2/m", "property": "electric field gradients and quadrupole couplings", "method": {"name": "r²SCAN+U (U = 1.7 eV on Mn)", "program": "dft", "known_error": "In our tests on 74 crystals, none a known magnet or with a U, 83 quadrupole couplings lay typically 10% from the measured ones, but small ones can be far off, and in four salts with nearly degenerate d orbitals Fe's Mössbauer splittings were mostly 1.6 to 3 times too large."}, "notes": ["The gradients are for atoms at rest. Vzz is the tensor's principal value of largest size. A coupling is the size of eQVzz/h, for the isotope's tabulated quadrupole moment Q (Stone, IAEA, INDC(NDS)-0833, 2021). A site's number counts its element's sites in the structure's order.", "The gradients are those of the magnetic state, whose order, uneven filling of the orbitals or slight distortion can give a site a gradient or an asymmetry that the structure's symmetry forbids. Where it makes a site's atoms differ, the largest is given. An NQR line leaves out the hyperfine field of that order, which would split it.", "The remaining notes are on the crystal's structure and ground state.", "In our tests on oxides, the gap in r²SCAN with a U missed measured ones by 0.5 eV on average, and was about as often too wide as too narrow.", "r²SCAN+U can choose the wrong magnetic order, or give one to a crystal that really has none."], "values": {"sites": {"Sr": {"Vzz_1e21_V_per_m2": -11.6, "asymmetry": 0.27, "isotope": "87Sr", "quadrupole_coupling_size_MHz": 85.2, "highest_NQR_line_MHz": 14.1}, "Mn1": {"Vzz_1e21_V_per_m2": 4.66, "asymmetry": 0.4, "Vzz_axis": "at 82° to its shortest bond (to O)", "isotope": "55Mn", "quadrupole_coupling_size_MHz": 37.2, "highest_NQR_line_MHz": 10.8}, "Mn2": {"Vzz_1e21_V_per_m2": -5.0, "asymmetry": 0.75, "Vzz_axis": "towards a neighbouring O", "isotope": "55Mn", "quadrupole_coupling_size_MHz": 39.9, "highest_NQR_line_MHz": 11.0}, "O1": {"Vzz_1e21_V_per_m2": -3.49, "asymmetry": 0.23, "isotope": "17O", "quadrupole_coupling_size_MHz": 2.16, "highest_NQR_line_MHz": 0.641}, "O2": {"Vzz_1e21_V_per_m2": -8.97, "asymmetry": 0.48, "isotope": "17O", "quadrupole_coupling_size_MHz": 5.55, "highest_NQR_line_MHz": 1.6}, "O3": {"Vzz_1e21_V_per_m2": -7.61, "asymmetry": 0.59, "isotope": "17O", "quadrupole_coupling_size_MHz": 4.71, "highest_NQR_line_MHz": 1.33}}}, "structure": {"cell": {"a": 11.607, "b": 5.912, "c": 5.023, "beta": 109.32}, "sites": [["Sr", "4i", 0.2769, 0, 0.8282], ["Mn", "2a", 0, 0, 0], ["Mn", "4h", 0, 0.2578, 0.5], ["O", "4i", 0.0915, 0, 0.3971], ["O", "4i", 0.4006, 0, 0.5274], ["O", "8j", 0.0928, 0.2198, 0.8845]], "relaxed_in": "r²SCAN+U (U = 1.7 eV on Mn)", "starting_structure": "a calculated one from the Alexandria database"}, "ground_state": {"method": "r²SCAN+U", "program": "dft", "energy_above_hull_meV_per_atom": 17, "magnetic_order": "antiferromagnetic"}, "notes_on_the_results": {"notes": ["By Löwdin's projections, Mn1's d orbitals hold 4.97 electrons, and dxy + dx²−y² − (dxz + dyz)/2 − dz² is +0.06, with z along the axis of Vzz; Mn2's d orbitals hold 4.98 electrons, and dxy + dx²−y² − (dxz + dyz)/2 − dz² is −0.07, with z along the axis of Vzz. These counts move charge from anions to cations, so they compare only between sites with like neighbours, and to about 0.03 electron. A positive imbalance makes Vzz more positive, but uneven p orbitals, which aren't counted, often outweigh it."]}, "run_times": {"this_property": ["r²SCAN+U single point with electric field gradients (26 atoms, 128 k-points, spin-polarised): 38 s on 16 vCPUs (AMD EPYC).", "r²SCAN+U single point (26 atoms, 128 k-points, spin-polarised): 49 s on 16 vCPUs (AMD EPYC).", "Together these used 23 vCPU-minutes."]}}